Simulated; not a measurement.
{"formula": "Ca4GeN4", "space_group": "P2_1/c", "property": "surface energy and band edges", "of": {"face": "(1 0 -1)", "termination": "Ge, with N at 0.09 Å beneath it as cut"}, "method": {"name": "r²SCAN on a slab, with HSE06 for the band edges that are marked so", "program": "dft", "known_error": "In our tests on ten faces, ionisation energies were on average 0.4 eV off in HSE06 and 0.8 in r²SCAN, and up to 1.1 and 1.7 too low (MgO), and seven faces' affinities 0.3 and 0.4 eV off on average, and up to 0.9 and 1.2; the surface energy is untested."}, "notes": ["The band edges are the crystal's own, and leave out the face's states in the gap.", "The cut breaks 12.2 Ca–N (2.53 to 2.63 Å) and 3.1 Ge–N (1.88 Å) bonds per nm², for the two new faces together.", "The slab is bare and stoichiometric. A learned potential (PET-OMat) chose its cut and starting positions, from which r²SCAN relaxed it, with its middle held. A reconstruction may have been missed.", "The remaining notes are on the crystal's structure and ground state.", "The gap in r²SCAN is typically 20 to 30% too narrow, by our tests."], "structure": {"cell": {"a": 9.232, "b": 6.027, "c": 11.107, "beta": 116.35}, "sites": [["Ca", "4e", 0.0476, 0.0766, 0.3793], ["Ca", "4e", 0.155, 0.0837, 0.1547], ["Ca", "4e", 0.3533, 0.656, 0.2303], ["Ca", "4e", 0.4222, 0.2443, 0.4557], ["Ge", "4e", 0.2304, 0.6405, 0.4473], ["N", "4e", 0.0884, 0.7466, 0.5144], ["N", "4e", 0.1643, 0.0846, 0.8135], ["N", "4e", 0.3024, 0.612, 0.8839], ["N", "4e", 0.4036, 0.5188, 0.6096]], "relaxed_in": "r²SCAN", "starting_structure": "a measured one from the Crystallography Open Database", "slab": {"atoms": 108, "thickness_A": 25.4, "surface_cell": {"a": 6.03, "b": 10.84, "gamma": 90.0}}}, "values": {"surface_energy_J_per_m2": 1.14, "ionisation_energy_eV": 4.1, "electron_affinity_eV": 2.26, "ionisation_energy_hse06_eV": 4.48, "electron_affinity_hse06_eV": 2.03, "gap_at_face_eV": 1.57, "filled_surface_states_above_valence_top_eV": 0.14, "empty_surface_states_below_conduction_bottom_eV": 0.13, "tensile_surface_stress_averaged_over_directions_N_per_m": -0.6, "outer_atoms_move_out_from_slab_middle_A": {"Ge": -0.36}}, "ground_state": {"method": "r²SCAN", "program": "dft", "energy_above_hull_meV_per_atom": 0, "magnetic_order": "none"}, "run_times": {"this_property": ["The learned potential PET-OMat, first guess at the structure, which DFT may not use (36 atoms): 10 s on 4 vCPUs (AMD EPYC).", "The learned potential PET-OMat, screening and relaxations of candidate slabs, 4 runs: from 42 s (at most 128 atoms, 1 face) to 12 min (at most 128 atoms, 13 faces) on 16 vCPUs (AMD EPYC), summing to 19 min.", "r²SCAN relaxation in a fixed cell, 6 runs (6 k-points, cell with vacuum): from 35 s (72 atoms, 5 steps) to 65 s (108 atoms, 5 steps) on 16 vCPUs (AMD EPYC), summing to 5.1 min.", "r²SCAN single point, 10 runs: from 15 s (36 atoms, 36 k-points) to 86 s (108 atoms, 12 k-points, cell with vacuum) on 16 vCPUs (AMD EPYC), summing to 6.9 min.", "r²SCAN single point, 2 runs (36 atoms, 24 k-points): 28 s each on 4 vCPUs (AMD EPYC).", "r²SCAN single point with band energies, 3 runs (108 atoms, bands at 14 k-points, cell with vacuum): from 2.1 min (8 k-points) to 2.9 min (12 k-points) on 16 vCPUs (AMD EPYC), summing to 7.4 min.", "r²SCAN single point with band energies, 2 runs (36 atoms, bands at 1 k-point): 19 s (18 k-points) and 22 s (16 k-points) on 4 vCPUs (AMD EPYC).", "HSE06 single point (36 atoms, 16 k-points): 27 s on 32 vCPUs (AMD EPYC).", "HSE06 single point, 3 runs (72 atoms, 4 k-points, cell with vacuum): 96 s to 2.2 min each on 16 vCPUs (AMD EPYC), summing to 5.8 min.", "Together these used 12 vCPU-hours.", "These runs were for 3 cuts of its faces together."]}}